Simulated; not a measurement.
{"formula": "GaSeCl", "space_group": "Pmn2_1", "property": "relaxed structure and formation energy", "method": {"name": "r²SCAN+rVV10", "program": "dft", "known_error": "On layered crystals in our tests, it missed measured formation enthalpies by 0.08 eV per atom and volumes by 1.9% on average. Its competing phases and elements may have used any of our builds. Put on one zero, their energies agreed within 0.13 meV per atom in nine of ten, but about one magnetic run in fifty ended in another state."}, "notes": ["A learned potential took the relaxation's first steps, and DFT finished it. No distortion of lower symmetry was looked for, except any that an order of spins or orbitals brings, so the crystal may be unstable against one.", "The hull is built from a list of measured and predicted phases of these elements, in the same method. Most of those were relaxed by a learned potential and then loosely by DFT, which in a few left the potential's cell as it was.", "The formation energy is relative to α-Ga, trigonal Se and Cl₂ molecules.", "The gap in r²SCAN+rVV10 is typically 20 to 30% too narrow, by our tests."], "structure": {"cell": {"a": 3.793, "b": 7.459, "c": 5.437}, "sites": [["Ga", "2a", 0, 0.1253, 0], ["Se", "2a", 0, 0.8438, 0.2223], ["Cl", "2a", 0, 0.358, 0.2338]], "relaxed_in": "r²SCAN+rVV10", "before_relaxation": {"source": "a calculated one from the Alexandria database", "space_group": "Pmn2_1", "cell": {"a": 3.855, "b": 8.071, "c": 5.609}, "sites": [["Ga", "2a", 0, 0.1155, 0], ["Se", "2a", 0, 0.854, 0.2246], ["Cl", "2a", 0, 0.3351, 0.2222]]}}, "values": {"formation_energy_eV_per_atom": -1.033, "energy_above_hull_meV_per_atom": 0, "cohesive_energy_eV_per_atom": 3.38, "band_gap_eV": 3.23, "gap_is_direct": false, "least_direct_gap_eV": 3.26, "density_g_per_cm3": 3.98, "volume_Å3_per_atom": 25.64, "magnetic_order": "none", "dimensions_of_bonding": 2, "is_polar": true, "nearest_neighbours_Å": {"Ga–Cl": 2.15, "Ga–Se": 2.42}, "neighbours": {"Ga": "1 Cl at 2.15 Å and 3 Se (1 at 2.42 and 2 at 2.44 Å) [GaClSe₃ tetrahedron, angles 102 to 114°]", "Se": "3 Ga (1 at 2.42 and 2 at 2.44 Å)", "Cl": "1 Ga at 2.15 Å"}, "shortest_distances_of_other_pairs_Å": {"Ga–Ga": 3.79}, "lowest_mixture_of_other_formulas": [{"formula": "Ga2Se3", "space_group": "Cc", "share_of_atoms": 0.556, "formation_energy_eV_per_atom": -0.694, "structure_is_from": "the Materials Project"}, {"formula": "GaCl3", "space_group": "P2_1/c", "share_of_atoms": 0.444, "formation_energy_eV_per_atom": -1.366, "structure_is_by_analogy": true}], "energy_above_that_mixture_meV_per_atom": -40}, "measured": ["Measured on GaSeCl (phase not stated): density 3.54 g/cm³."], "notes_on_the_results": {"notes": ["Through its 3 Se and 1 Cl, Ga shares corners with 6 Ga (Ga–Se–Ga 102 to 103°).", "The strongest bonds, judged by their lengths, form layers, and the shortest contact between those is Se–Cl at 3.62 Å.", "The GaCl₃ in the mixture lies 5 meV per atom below a measured form, which is in space group C2/m (COD 8103997).", "Another structure of this formula, one from the Materials Project in space group Pnnm, lies 3 meV per atom below the crystal, which counts as a tie, and its volume is about 2% smaller.", "No moments survive from a start with parallel spins.", "The band gap is indirect, from the zone-boundary point k = (0, 0.5, 0) to Γ. The least direct gap lies at Γ. Here k is in the reciprocal axes of the conventional cell."]}, "run_times": {"relaxation_and_ground_state": ["The learned potential PET-MAD, first guess at the structure, which DFT may not use (6 atoms): 16 s on 4 vCPUs (Intel Xeon).", "r²SCAN+rVV10 single point (6 atoms, 48 k-points, spin-polarised): 8 s on 4 vCPUs (AMD EPYC).", "r²SCAN+rVV10 relaxation (6 atoms, 48 k-points, 8 steps): 15 s on 4 vCPUs (AMD EPYC).", "r²SCAN+rVV10 relaxation (6 atoms, 240 k-points, 4 steps): 9 s on 16 vCPUs (AMD EPYC).", "r²SCAN+rVV10 single point with band energies, 2 runs (6 atoms, 60 k-points): 5 s (bands at 15 k-points) and 12 s (bands at 88 k-points) on 4 vCPUs (AMD EPYC).", "Together these used 6.1 vCPU-minutes."]}}